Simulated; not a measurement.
{"formula": "GaAs", "space_group": "F-43m", "property": "the optical frequencies, with the atoms that move in each", "method": {"name": "lattice dynamics at Γ, starting from the crystal as relaxed in B3LYP", "program": "our DFT code", "run_in": "B3LYP", "as_run": ["Our DFT code calculated the vibrations at Γ by perturbation theory in B3LYP, for the relaxed crystal."], "in_general": "The harmonic frequencies at the zone centre of the primitive cell are calculated in the ground state's own method and magnetic order, for a metal or an insulator. They leave out the longitudinal shift, anharmonicity and the rest of the zone, so they can't show that a crystal is stable. Against 15 or more crystals' measurements, r²SCAN's and HSE06's highest frequency was typically 2 or 3% off, more if soft. Our DFT code gives the force constants, or VASP the forces on displaced atoms, from which our own scripts take them. The scripts impose the crystal's symmetry and the acoustic sum rule, and find the modes."}, "notes": ["Our DFT code calculated the vibrations at Γ by perturbation theory in B3LYP, for the relaxed crystal."], "structure": {"cell": {"a": 5.763}, "sites": [["Ga", "4a", 0, 0, 0], ["As", "4c", 0.25, 0.25, 0.25]], "relaxed_in": "B3LYP", "starting_structure": "a measured one from the Crystallography Open Database"}, "values": {"lowest_optical_vibration_at_Γ_in_cm⁻¹": 256, "highest_vibration_at_Γ_without_the_longitudinal_shift_in_cm⁻¹": 256}, "notes_on_the_results": {"notes": ["Optical vibrations at Γ in cm⁻¹: 256 (×3). Its kinetic energy is 52% Ga and 48% As. In a polar crystal these are the transverse frequencies.", "Each element's frequency in cm⁻¹, if one of its atoms moved in every primitive cell, all in step, with the other atoms held, as a root mean square over sites and directions: Ga 184 and As 178. The root mean square of all the frequencies at Γ, with the three acoustic ones as zero, is 181 cm⁻¹."]}, "run_times": {"this_calculation": ["Our DFT code, B3LYP DFPT Γ-point phonons with their ground state (2 atoms, 9×9×9 k-mesh): 72 s on 16 vCPUs (Intel Xeon)."]}}